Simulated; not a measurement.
{"formula": "Sr2MgBiSb", "space_group": "Cmc2_1", "property": "effective masses", "method": {"name": "r²SCAN+rVV10 without spin–orbit coupling or phonons, as the bare bands' conductivity masses, averaged over each edge's carriers at 300 K", "program": "The DFT code and BoltzTraP2 26.3.1", "known_error": "Without spin–orbit coupling, masses in compounds of Tl, Pb, Bi, Po or At can be far off, and in our tests on two lead chalcogenides were about four times the measured ones or more."}, "notes": ["A carrier's mass is the harmonic mean over directions.", "The distance to the next band is the least at one k-point, among the states within 0.1 eV of the edge.", "Spin–orbit coupling on its heavy atoms can change the masses markedly.", "Coordinates of k are in the reciprocal axes of the conventional cell.", "The remaining notes are on the crystal's structure and ground state.", "Without spin–orbit coupling, the gap in r²SCAN+rVV10 of a compound of Pb, Bi or Po can be far wider than the real one, as it is in PbTe and Bi₂Te₃.", "With spin–orbit coupling a gap in r²SCAN+rVV10 is usually too narrow, so it needn't be nearer the real one than the gap without."], "values": {"electron_mass_mₑ": 0.31, "electron_masses_by_direction_mₑ": {"along a": 0.14, "along c": 0.7, "along b": 0.81}, "electron_density_of_states_mass_mₑ": 0.42, "effective_density_of_conduction_states_at_300_K_per_cm3": 6.9e+18, "conduction_bottom_at": "zone-boundary point k = (0, 1, 0)", "distance_to_the_next_conduction_band_eV": 0.88, "hole_mass_mₑ": 0.5, "hole_masses_by_direction_mₑ": {"along c": 0.27, "along b": 0.73, "along a": 1.1}, "hole_density_of_states_mass_mₑ": 0.7, "effective_density_of_valence_states_at_300_K_per_cm3": 1.5e+19, "valence_top_at": "Γ", "distance_to_the_next_valence_band_eV": 0.0}, "structure": {"cell": {"a": 4.822, "b": 18.128, "c": 7.845}, "sites": [["Sr", "4a", 0, 0.0262, 0], ["Sr", "4a", 0, 0.1993, 0.3149], ["Mg", "4a", 0, 0.4051, 0.1557], ["Bi", "4a", 0, 0.173, 0.7501], ["Sb", "4a", 0, 0.4371, 0.7875]], "relaxed_in": "r²SCAN+rVV10", "starting_structure": "a calculated one from the Open Quantum Materials Database"}, "ground_state": {"method": "r²SCAN+rVV10", "program": "dft", "energy_above_hull_meV_per_atom": 0, "magnetic_order": "none"}, "run_times": {"this_property": ["r²SCAN+rVV10 single point with band energies, 6 runs (10 atoms, 36 k-points): from 12 s (bands at 40 k-points) to 28 s (bands at 320 k-points) on 16 vCPUs (AMD EPYC), summing to 2.2 min.", "BoltzTraP2, band interpolation and Boltzmann transport (10 atoms, 5 bands, 572 irreducible k-points): 17 s on 4 vCPUs (Intel Xeon).", "Together these used 36 vCPU-minutes."]}}